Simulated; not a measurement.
{"formula": "ScRhSn", "space_group": "P-62m", "property": "optical response and colour of a metal", "method": {"name": "r²SCAN", "program": "dft", "known_error": "In our tests on 21 metals, its reflectance near 633 nm missed the measured one by 4 percentage points in the median, but by 19 to 28 in copper, TiN and AuAl₂, and in an earlier test by 38 in VN."}, "notes": ["The spectrum is that of independent particles, without local fields or spin–orbit coupling. The free electrons' damping isn't calculated, but taken as 0.1 eV. The transitions between bands are smeared by 0.1 eV, and their lifetimes, which would smooth peaks and dips, are left out.", "A reflectance is a flat surface's at normal incidence, and the colour is that of its mirror reflection in daylight. They and ε are means over polarisations. The film is free-standing and has that mean ε, and the sunlight is AM1.5G. The sphere is far smaller than the wavelength, and a value for a range is a mean over photon energy. The dip is the lowest clear local minimum from 390 to 750 nm, and its place is only rough.", "The lowest plasmon is taken as the first energy at which ε₁ rises through zero with an ε₂ under 2, or under 5 if that zero is sharp. The strongest peak of energy loss can lie far higher. Over 8 eV ε₁ often grazes zero, so the plasmon can be many eV wide, and another zero could have counted. Its energy hasn't been tested against measurement."], "values": {"unscreened_plasma_energy_of_free_electrons_eV": 3.39, "least_unscreened_plasma_energy_over_polarisations_eV": 2.85, "polarisation_of_plasmon_and_onset": "along c", "lowest_plasmon_eV": 11.1, "interband_onset_eV": null, "reflectance_percent": {"450 nm": 46, "550 nm": 50, "633 nm": 50, "650 nm": 49}, "permittivity_at_633_nm": {"ε1": 15, "ε2": 21}, "dip_in_reflectance": {"wavelength_nm": 440, "reflectance_percent": 46}, "interband_ε2": {"0.5 eV": 35, "0.75 eV": 8.9, "1 eV": 7.7, "1.25 eV": 13, "1.5 eV": 14, "2 eV": 22, "3 eV": 17, "5 eV": 9.6}, "colour_CIELAB": {"L*": 76, "a*": -2, "b*": 3, "C*": 3}, "sunlight_absorbed_by_an_opaque_piece_percent": 51, "daylight_through_a_10_nm_film_percent": 20, "width_of_hyperbolic_range_eV": 0.25, "absorption_of_a_small_sphere_in_water_um2_per_um3": {"400 to 700 nm": 11, "700 to 1350 nm": 5.2}, "mean_interband_ε2_from_800_to_2500_nm": 13}, "structure": {"cell": {"a": 7.545, "c": 3.406}, "sites": [["Sc", "3f", 0.3933, 0, 0], ["Rh", "1a", 0, 0, 0], ["Rh", "2d", "1/3", "2/3", 0.5], ["Sn", "3g", 0.7228, 0, 0.5]], "relaxed_in": "r²SCAN", "starting_structure": "a calculated one from the Alexandria database"}, "ground_state": {"method": "r²SCAN", "program": "dft", "energy_above_hull_meV_per_atom": 0, "magnetic_order": "none"}, "notes_on_the_results": {"notes": ["The DFT code found the electrons' ground state again for the spectrum, with its own PAW datasets, at the structure that an earlier build had relaxed. The spectrum's ε₁ includes, at each photon energy, the part from the empty bands above those that are summed, and from the atoms' cores where their datasets allow that.", "The free electrons' plasma energy is 3.39 eV (2.9 across c and 4.3 along c). The plasmon is given for light polarised along c, where the crystal conducts best. That polarisation's ε₁ first rises through zero at 1.26 eV, but with an ε₂ of 7.9 that is too damped to count as a plasmon. The lowest zero that is sharp, or has little loss, is the plasmon at 11.10 eV.", "Up to 8 eV, the mean ε₂ of the transitions between bands has a local peak of 22 at 2.3 eV. For light polarised along c, the ε₂ of the transitions between bands is already over 1 at 0.3 eV, the lowest energy that is looked at, so no onset is given. A clear window, in which it stays under 1 just above the plasmon, is looked for only where the plasmon lies under 5 eV.", "At 633 nm, depending on the polarisation, it reflects 52% across c and 46% along c, a contrast of 6 points.", "Between 0.5 and 5 eV, a small sphere of it in water absorbs with its most prominent peak at 0.75 eV, where its cross-section for each volume is 6.9 μm² per μm³ and ε is −1.7 + 7.6i for the polarisation that absorbs most. By 5 eV that cross-section has risen further, to 55. The sphere's plasmon needs ε₁ near −3.5 and a small ε₂.", "From 0.84 eV to 1.09 eV the crystal is hyperbolic: ε₁ is negative for one polarisation and positive for another, and in both larger in size than ε₂. The loss matters least at 0.93 eV, where ε is 12 + 7.2i across c and −19 + 12i along c. Its lower end is set by the positive ε₁, and just beyond it ε is 5.8 + 6.4i across c. Its upper end is set by the negative ε₁, and just beyond it ε is −8.5 + 8.9i along c.", "ε₁ only grazes zero at the plasmon of 11.10 eV, so a small change in ε₁ would remove that crossing. At energies just above the plasmon it stays under 0.05, and it turns negative again at 11.38 eV. Its widest positive stretch after that is from 15.52 eV to the spectrum's end, at 24.00 eV."]}, "run_times": {"this_property": ["r²SCAN single point with independent-particle optics (9 atoms, 468 k-points, 81 empty bands, k·p interpolation between the k-points): 70 s on 16 vCPUs (Intel Xeon)."]}}